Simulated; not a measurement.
{"formula": "BPSe4", "space_group": "I-4", "property": "relaxed structure and formation energy", "method": {"name": "r²SCAN", "program": "dft", "known_error": "On compounds other than oxides and halides in our tests, it missed measured formation enthalpies by 0.06 eV per atom and volumes by 1.6% on average. Its competing phases and elements may have used any of our builds. Put on one zero, their energies agreed within 0.13 meV per atom in nine of ten, but about one magnetic run in fifty ended in another state."}, "notes": ["A learned potential took the relaxation's first steps, and DFT finished it. No distortion of lower symmetry was looked for, except any that an order of spins or orbitals brings, so the crystal may be unstable against one.", "The hull is built from a list of measured and predicted phases of these elements, in the same method. Most of those were relaxed by a learned potential and then loosely by DFT, which in a few left the potential's cell as it was.", "The gap in r²SCAN is typically 20 to 30% too narrow, by our tests."], "structure": {"cell": {"a": 5.707, "c": 8.546}, "sites": [["B", "2a", 0, 0, 0], ["P", "2c", 0, 0.5, 0.25], ["Se", "8g", 0.2113, 0.234, 0.1181]], "relaxed_in": "r²SCAN", "before_relaxation": {"source": "a calculated one from the Open Quantum Materials Database", "space_group": "I-4", "cell": {"a": 5.756, "c": 8.619}, "sites": [["B", "2a", 0, 0, 0], ["P", "2c", 0, 0.5, 0.25], ["Se", "8g", 0.2111, 0.2331, 0.1168]]}}, "values": {"formation_energy_eV_per_atom": -0.139, "energy_above_hull_meV_per_atom": 22, "cohesive_energy_eV_per_atom": 3.42, "band_gap_eV": 1.5, "gap_is_direct": false, "least_direct_gap_eV": 1.93, "density_g_per_cm3": 4.27, "volume_Å3_per_atom": 23.2, "magnetic_order": "none", "dimensions_of_bonding": 3, "is_polar": false, "nearest_neighbours_Å": {"B–Se": 2.06, "P–Se": 2.24}, "neighbours": {"B": "4 Se at 2.06 Å", "P": "4 Se at 2.24 Å", "Se": "1 B at 2.06 Å and 1 P at 2.24 Å (B–Se–P 112°)"}, "lowest_mixture_of_other_formulas": [{"formula": "Se", "share_of_atoms": 0.667}, {"formula": "BP", "space_group": "F-43m", "share_of_atoms": 0.333, "formation_energy_eV_per_atom": -0.484, "structure_is_from": "the Materials Project"}], "energy_above_that_mixture_meV_per_atom": 22}, "notes_on_the_results": {"notes": ["Through its 4 Se, B shares corners with 4 P. Through its 4 Se, P shares corners with 4 B.", "The formation energy is relative to α-rhombohedral B, black P (measured enthalpies usually start from red P or else from white P, which lies higher) and trigonal Se.", "Another structure of this formula, one built by analogy with a form of BPS₄, in space group I222, whose strongest bonds, judged by their lengths, form chains, lies 18 meV per atom above the crystal.", "No moments survive from a start with parallel spins.", "The band gap is indirect, from Γ to the zone-boundary point k = (0, 0, 1). The least direct gap lies at a point near k = (0.09, 0, 1). Here k is in the reciprocal axes of the conventional cell."]}, "run_times": {"relaxation_and_ground_state": ["The learned potential PET-MAD, first guess at the structure, which DFT may not use (6 atoms): 12 s on 4 vCPUs (AMD EPYC).", "r²SCAN single point, 2 runs (6 atoms): 7 s (4×4×4 k-mesh, spin-polarised) and 16 s (300 k-points) on 4 vCPUs (AMD EPYC).", "r²SCAN relaxation (6 atoms, 4×4×4 k-mesh, 6 steps): 9 s on 4 vCPUs (AMD EPYC).", "r²SCAN single point with band energies, 3 runs (6 atoms, 4×4×4 k-mesh): from 5 s (bands at 9 k-points) to 10 s (bands at 79 k-points) on 4 vCPUs (AMD EPYC), summing to 21 s.", "Together these used 4.3 vCPU-minutes."]}}